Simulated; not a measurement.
{"material": "amorphous SiO₂/largely crystalline HfO₂ with an oxide layer of 75% V and 25% Ca", "family": "dipole layers between amorphous silica and largely crystalline hafnia", "design": {"dopant": "Ca", "codopant": "V", "share": 75}, "added_cations_1e14_per_cm2": {"Ca": 1.81, "V": 5.44}, "method": "Learned potentials made this structure. NEP89 quenched the two films, and PET-MAD relaxed them, and then, with every mass set to 25 u, melted the middle of the stack at 5000 K, held it at 3200 K for 4.5 ps, cooled it to 1400 K in 9 ps and then to 100 K, and relaxed it. r²SCAN at 500 eV (PAW, Γ point, dipole correction) then relaxed it for up to 12 steps, towards 0.12 eV/Å. Atoms tagged 0 stayed where the potentials put them, and those tagged 2 moved as one body. The undoped stacks' and crystalline oxides' values were calculated beforehand in the DFT code, with the same PAW files. A threshold shift is the vacuum step of a blank, which is the same stack with a layer of HfO₂, less this stack's.", "check_against_measurements": "This method missed its check: for six elements, differences between mean shifts were 0.32 V off, where 0.25 was allowed and predicting no change gives 0.44. That supports a large change's direction, and not its size. The other quantities are unchecked. No measured shift was compared for Ca. No measured shift was compared for V.", "limits": "There is no silicon channel, gate metal or fixed charge, and the layer was put at the interface by hand. The potentials have no explicit long-range electrostatics. PET-MAD's energies favour large dipoles more than r²SCAN's do, so it probably exaggerates differences between layers. The slab's free faces can set its gap. The melt's height is fixed by an assumed volume for each oxide, which the added thickness mostly repeats.", "note": "This is one small glass. Its step scatters from glass to glass by 0.6 to 1.2 V, depending on the layer, so only the mean of many is a prediction. A state's shares are as the DFT code divides it among the atoms, and another division would give other shares.", "zero_of_the_shifts": "The blank only adds HfO₂ to HfO₂, which should shift nothing, yet its vacuum step lies 0.26 ± 0.05 V from that of the stack with no layer, for an unknown cause. So the zero of these shifts is unsure by about that much, and those from the blank were mostly more negative than the measured ones.", "threshold_shift_of_all_cells_V": {"mean": -0.392, "standard_error": 0.072, "cells": 125, "mean_from_the_stack_with_no_layer": -0.116}, "r2SCAN": {"vacuum_step_hafnia_less_silica_eV": -0.964, "slab_gap_eV": 2.606, "highest_filled_state_shares": {"O": 0.94, "Si": 0.0, "Hf": 0.05, "V": 0.01, "Ca": 0.0}, "lowest_empty_state_shares": {"O": 0.25, "Si": 0.0, "Hf": 0.01, "V": 0.73, "Ca": 0.0}, "threshold_shift_V": -0.063, "largest_force_left_eV_per_angstrom": 0.075, "dopants": {"Ca": {"effective_coordination_number": 4.66, "oxygen_bond_angstrom": 2.375, "share_of_its_oxygens_on_Si": 0.0, "share_of_its_oxygens_on_Hf": 0.56}, "V": {"effective_coordination_number": 3.74, "oxygen_bond_angstrom": 1.706, "share_of_its_oxygens_on_Si": 0.14, "share_of_its_oxygens_on_Hf": 0.5}}, "Si_O_Si_bridges": 45, "oxygens_on_one_Si": 5, "O_O_bonds": 0}, "structure_from_the_learned_potentials": {"cell_angstrom": [10.5, 10.5, 30.0], "elements": "O Si O Si O O O O O O Si O Si O O O O Si O Si O O O Si O O Si O O O O Si Si Si O O Si O Si O O O O O O O Si Si Si O Si O Si Si O Si O O O O Si O Si Si O O O O O O Si O O Hf O O O O O O O Hf O O Hf O O Hf Hf Hf Hf O O O O O Hf O O O O O Hf O Hf Hf Hf O Hf O Hf Hf O O O Hf O Hf Hf O O O O Hf O O O O O O Hf O O Hf O O Hf O O Hf Hf O O O O V O Ca O O V O O O V O O O O Ca O O O O O V V V O", "tags": "1000110001011011010110111001100111110001110011100010011110000100000001001121121222111222111222112121122121211221121121122122122221122211211222111111111111111111111111111", "positions_angstrom": [[1.136, 3.252, 10.38], [8.499, 0.38, 6.628], [6.005, 5.307, 8.22], [9.253, 5.872, 7.163], [8.168, 3.974, 17.045], [6.943, 3.738, 10.127], [2.183, 1.842, 8.409], [8.112, 10.235, 8.071], [0.698, 2.908, 6.488], [6.172, 9.052, 9.675], [9.8, 2.844, 7.336], [9.138, 6.458, 13.088], [0.986, 1.91, 9.495], [5.594, 0.103, 7.602], [2.909, 3.788, 12.197], [6.752, 2.142, 12.252], [1.512, 9.627, 8.078], [6.026, 8.774, 11.279], [10.091, 1.973, 8.672], [9.768, 7.025, 9.903], [4.344, 4.036, 9.928], [7.318, 10.379, 5.616], [6.907, 1.009, 9.913], [4.081, 4.607, 11.434], [6.83, 7.472, 11.845], [7.854, 5.862, 6.331], [1.434, 7.113, 6.314], [8.996, 0.884, 11.678], [2.706, 8.333, 10.051], [1.994, 0.681, 6.048], [9.397, 4.352, 7.702], [8.339, 7.721, 12.444], [0.099, 0.78, 11.938], [1.339, 3.45, 11.977], [9.267, 4.292, 14.578], [2.182, 7.756, 12.686], [5.011, 2.874, 6.413], [5.503, 6.865, 6.113], [4.252, 7.87, 6.121], [4.514, 8.575, 11.862], [0.455, 6.188, 10.331], [0.865, 0.644, 10.502], [9.069, 6.907, 8.427], [4.816, 9.271, 5.405], [9.08, 8.047, 10.959], [3.68, 6.157, 11.265], [6.848, 3.677, 11.761], [2.5, 8.381, 8.469], [2.096, 2.129, 6.804], [8.59, 2.023, 6.606], [3.204, 7.669, 11.435], [5.71, 4.23, 5.832], [5.738, 3.947, 9.097], [9.432, 4.876, 13.08], [8.293, 4.236, 12.166], [7.386, 0.892, 11.47], [0.437, 4.615, 12.613], [1.685, 7.072, 7.933], [0.053, 6.23, 6.195], [9.991, 10.393, 6.322], [1.025, 9.971, 6.547], [5.509, 4.463, 12.194], [6.66, 10.376, 8.784], [6.28, 5.552, 6.619], [3.852, 8.416, 7.588], [5.303, 1.534, 5.531], [3.381, 3.003, 6.379], [5.571, 2.79, 7.958], [1.128, 8.597, 5.719], [0.767, 2.076, 12.665], [5.718, 0.02, 5.979], [2.946, 6.941, 5.628], [1.299, 5.278, 20.982], [8.078, 9.318, 19.059], [6.468, 9.185, 22.775], [8.219, 5.241, 20.979], [0.964, 7.674, 20.278], [6.465, 3.939, 22.776], [7.312, 6.393, 15.637], [8.218, 3.612, 24.587], [8.218, 8.864, 24.588], [4.716, 5.053, 23.07], [1.575, 8.143, 17.626], [1.232, 10.478, 20.996], [9.991, 1.308, 20.458], [9.966, 9.187, 22.772], [1.224, 1.17, 24.535], [8.216, 10.302, 23.062], [8.772, 7.762, 15.564], [2.943, 1.66, 20.46], [8.193, 3.949, 19.196], [9.97, 1.212, 22.581], [4.718, 1.17, 24.534], [2.964, 3.94, 22.777], [3.244, 5.822, 18.592], [10.013, 10.164, 19.064], [4.718, 10.3, 23.063], [4.777, 0.151, 20.78], [1.215, 3.61, 24.595], [2.791, 6.649, 15.852], [4.595, 0.606, 17.132], [6.467, 6.463, 22.585], [2.966, 7.716, 24.167], [6.152, 8.299, 19.467], [2.966, 2.464, 24.162], [4.808, 4.224, 18.951], [9.967, 2.466, 24.163], [0.364, 3.508, 16.566], [1.382, 9.348, 19.273], [1.212, 8.864, 24.589], [1.217, 5.051, 23.07], [10.044, 6.244, 20.431], [1.309, 0.973, 17.035], [2.969, 1.217, 22.575], [8.142, 0.007, 20.895], [2.816, 6.573, 20.481], [4.712, 3.61, 24.591], [6.657, 6.658, 20.472], [4.726, 9.673, 18.814], [9.97, 3.936, 22.776], [8.21, 1.174, 24.532], [4.672, 2.8, 20.607], [1.223, 6.423, 24.539], [1.215, 10.303, 23.062], [6.584, 0.218, 18.789], [2.971, 6.466, 22.582], [2.965, 9.191, 22.78], [9.966, 6.462, 22.585], [8.218, 6.422, 24.54], [9.789, 5.108, 18.876], [6.432, 1.494, 20.436], [6.465, 1.213, 22.576], [4.718, 8.86, 24.588], [6.468, 7.714, 24.167], [9.15, 1.323, 16.112], [1.149, 2.436, 20.441], [9.967, 7.719, 24.164], [4.7, 5.619, 20.79], [3.352, 8.364, 19.756], [6.465, 2.465, 24.16], [8.219, 5.052, 23.067], [4.717, 6.42, 24.544], [8.517, 7.642, 20.122], [8.247, 2.554, 20.689], [4.327, 8.303, 17.172], [6.009, 5.14, 15.498], [3.317, 2.763, 18.475], [4.331, 8.03, 14.758], [6.669, 10.057, 12.039], [6.519, 3.742, 14.775], [2.974, 7.196, 17.352], [9.929, 6.227, 16.371], [4.944, 5.935, 14.511], [0.414, 9.987, 12.831], [3.119, 1.578, 17.148], [5.216, 4.45, 16.956], [3.291, 2.416, 15.819], [8.261, 8.641, 13.76], [2.872, 0.241, 18.956], [6.463, 2.244, 16.537], [2.582, 9.561, 14.641], [9.555, 2.247, 18.608], [6.412, 2.823, 18.793], [0.252, 8.214, 14.891], [8.317, 8.81, 17.132], [10.328, 1.887, 17.066], [9.542, 4.612, 16.255], [1.342, 8.878, 13.824], [6.604, 5.346, 19.027]]}, "structure_after_r2SCAN": {"cell_angstrom": [10.5, 10.5, 30.0], "elements": "O Si O Si O O O O O O Si O Si O O O O Si O Si O O O Si O O Si O O O O Si Si Si O O Si O Si O O O O O O O Si Si Si O Si O Si Si O Si O O O O Si O Si Si O O O O O O Si O O Hf O O O O O O O Hf O O Hf O O Hf Hf Hf Hf O O O O O Hf O O O O O Hf O Hf Hf Hf O Hf O Hf Hf O O O Hf O Hf Hf O O O O Hf O O O O O O Hf O O Hf O O Hf O O Hf Hf O O O O V O Ca O O V O O O V O O O O Ca O O O O O V V V O", "tags": "1000110001011011010110111001100111110001110011100010011110000100000001001121121222111222111222112121122121211221121121122122122221122211211222111111111111111111111111111", "positions_angstrom": [[1.154, 3.324, 10.313], [8.499, 0.38, 6.628], [6.005, 5.307, 8.22], [9.253, 5.872, 7.163], [8.471, 4.216, 16.927], [6.962, 3.776, 10.116], [2.183, 1.842, 8.409], [8.112, 10.235, 8.071], [0.698, 2.908, 6.488], [6.191, 9.069, 9.691], [9.8, 2.844, 7.336], [9.261, 6.638, 13.042], [0.993, 1.95, 9.485], [5.594, 0.103, 7.602], [2.925, 3.794, 12.172], [6.88, 2.239, 12.246], [1.512, 9.627, 8.078], [6.059, 8.833, 11.3], [10.091, 1.973, 8.672], [9.815, 7.125, 9.86], [4.351, 4.036, 9.926], [7.318, 10.379, 5.616], [6.903, 1.035, 9.896], [4.098, 4.624, 11.426], [6.937, 7.597, 11.893], [7.854, 5.862, 6.331], [1.434, 7.113, 6.314], [9.016, 0.862, 11.636], [2.772, 8.365, 10.037], [1.994, 0.681, 6.048], [9.397, 4.352, 7.702], [8.468, 7.898, 12.4], [0.116, 0.865, 11.927], [1.346, 3.542, 11.906], [9.49, 4.471, 14.494], [2.174, 7.831, 12.631], [5.011, 2.874, 6.413], [5.503, 6.865, 6.113], [4.252, 7.87, 6.121], [4.562, 8.559, 11.877], [0.544, 6.35, 10.281], [0.907, 0.71, 10.512], [9.069, 6.907, 8.427], [4.816, 9.271, 5.405], [9.138, 8.183, 10.882], [3.68, 6.166, 11.248], [6.91, 3.779, 11.754], [2.5, 8.381, 8.469], [2.096, 2.129, 6.804], [8.59, 2.023, 6.606], [3.234, 7.685, 11.424], [5.71, 4.23, 5.832], [5.738, 3.947, 9.097], [9.52, 5.05, 12.99], [8.328, 4.439, 12.117], [7.408, 0.952, 11.447], [0.496, 4.781, 12.451], [1.685, 7.072, 7.933], [0.053, 6.23, 6.195], [9.991, 10.393, 6.322], [1.025, 9.971, 6.547], [5.532, 4.505, 12.173], [6.66, 10.376, 8.784], [6.28, 5.552, 6.619], [3.852, 8.416, 7.588], [5.303, 1.534, 5.531], [3.381, 3.003, 6.379], [5.571, 2.79, 7.958], [1.128, 8.597, 5.719], [0.69, 2.221, 12.617], [5.718, 0.02, 5.979], [2.946, 6.941, 5.628], [1.691, 5.539, 20.85], [8.457, 9.583, 18.969], [6.868, 9.454, 22.646], [8.616, 5.489, 20.844], [1.342, 7.93, 20.154], [6.865, 4.207, 22.647], [7.462, 6.73, 15.534], [8.618, 3.881, 24.458], [8.618, 9.132, 24.459], [5.116, 5.322, 22.94], [1.938, 8.391, 17.512], [1.643, 10.743, 20.861], [10.387, 1.571, 20.318], [10.366, 9.455, 22.642], [1.624, 1.439, 24.405], [8.616, 10.57, 22.932], [8.988, 8.03, 15.473], [3.328, 1.896, 20.331], [8.571, 4.2, 19.066], [10.37, 1.481, 22.451], [5.118, 1.439, 24.405], [3.364, 4.208, 22.648], [3.607, 6.072, 18.487], [10.4, 10.418, 18.936], [5.118, 10.569, 22.933], [5.156, 0.406, 20.655], [1.615, 3.879, 24.466], [3.123, 6.893, 15.753], [4.986, 0.823, 17.013], [6.867, 6.731, 22.456], [3.366, 7.985, 24.037], [6.538, 8.557, 19.369], [3.366, 2.732, 24.032], [5.187, 4.491, 18.87], [10.367, 2.735, 24.033], [0.726, 3.801, 16.434], [1.764, 9.602, 19.153], [1.612, 9.132, 24.46], [1.617, 5.32, 22.94], [10.437, 6.484, 20.296], [1.742, 1.264, 16.873], [3.369, 1.485, 22.445], [8.538, 0.262, 20.774], [3.199, 6.84, 20.369], [5.112, 3.879, 24.461], [7.057, 6.91, 20.343], [5.115, 9.915, 18.69], [10.37, 4.204, 22.646], [8.61, 1.442, 24.403], [5.053, 3.058, 20.505], [1.623, 6.692, 24.409], [1.615, 10.571, 22.932], [6.962, 0.476, 18.686], [3.371, 6.735, 22.453], [3.365, 9.46, 22.65], [10.366, 6.731, 22.456], [8.618, 6.691, 24.411], [10.159, 5.359, 18.72], [6.812, 1.75, 20.315], [6.865, 1.482, 22.447], [5.118, 9.129, 24.459], [6.868, 7.983, 24.037], [9.616, 1.579, 15.925], [1.54, 2.692, 20.291], [10.367, 7.987, 24.035], [5.091, 5.871, 20.667], [3.727, 8.621, 19.63], [6.865, 2.734, 24.03], [8.619, 5.321, 22.938], [5.117, 6.688, 24.415], [8.909, 7.881, 19.974], [8.64, 2.804, 20.553], [4.697, 8.534, 17.054], [6.248, 5.41, 15.364], [3.731, 2.999, 18.35], [4.678, 8.271, 14.667], [6.62, 10.163, 12.047], [6.811, 4.028, 14.636], [3.332, 7.439, 17.251], [10.121, 6.472, 16.233], [5.154, 6.14, 14.364], [0.533, 10.124, 12.842], [3.529, 1.83, 17.016], [5.539, 4.719, 16.847], [3.799, 2.678, 15.7], [8.472, 8.89, 13.659], [3.26, 0.49, 18.809], [6.708, 2.549, 16.412], [2.86, 9.713, 14.467], [9.938, 2.484, 18.454], [6.777, 3.084, 18.68], [0.495, 8.458, 14.934], [8.6, 9.095, 17.025], [10.742, 2.155, 16.918], [9.844, 4.838, 16.144], [1.535, 9.042, 13.784], [6.984, 5.602, 18.899]]}, "run_times": ["melt and quench of 2 cells with the learned potential PET-MAD, 64 runs (169 atoms): 3,159 to 12,857 s each on 4 vCPUs (AMD EPYC, Intel Xeon).", "r²SCAN relaxation, 128 runs (169 atoms): 112 to 1,063 s each on 16 vCPUs (AMD EPYC, Intel Xeon).", "HSE06 single point, 4 runs (169 atoms): 953 to 1,256 s each on 16 vCPUs (AMD EPYC, Intel Xeon)."]}